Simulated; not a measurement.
{"formula": "LaRhSi2", "space_group": "R-3m", "property": "optical response and colour of a metal", "method": {"name": "r²SCAN", "program": "dft", "known_error": "In our tests on 21 metals, its reflectance near 633 nm missed the measured one by 4 percentage points in the median, but by 19 to 28 in copper, TiN and AuAl₂, and in an earlier test by 38 in VN."}, "notes": ["The spectrum is that of independent particles, without local fields or spin–orbit coupling. The free electrons' damping isn't calculated, but taken as 0.1 eV. The transitions between bands are smeared by 0.1 eV, and their lifetimes, which would smooth peaks and dips, are left out.", "A reflectance is a flat surface's at normal incidence, and the colour is that of its mirror reflection in daylight. They and ε are means over polarisations. The film is free-standing and has that mean ε, and the sunlight is AM1.5G. The sphere is far smaller than the wavelength, and a value for a range is a mean over photon energy. The dip is the lowest clear local minimum from 390 to 750 nm, and its place is only rough.", "r²SCAN misplaces the f levels of La, so the transitions from or to them are unreliable.", "The lowest plasmon is taken as the first energy at which ε₁ rises through zero with an ε₂ under 2, or under 5 if that zero is sharp. The strongest peak of energy loss can lie far higher. Over 8 eV ε₁ often grazes zero, so the plasmon can be many eV wide, and another zero could have counted. Its energy hasn't been tested against measurement."], "caution": "The crystal's structure or ground state is in some doubt; see the notes after the results.", "structure": {"cell": {"a": 4.095, "c": 16.015}, "sites": [["La", "3a", 0, 0, 0], ["Rh", "3b", 0, 0, 0.5], ["Si", "6c", 0, 0, 0.206]], "relaxed_in": "r²SCAN", "starting_structure": "a calculated one from the Alexandria database"}, "values": {"unscreened_plasma_energy_of_free_electrons_eV": 3.77, "least_unscreened_plasma_energy_over_polarisations_eV": 2.77, "polarisation_of_plasmon_and_onset": "across c", "lowest_plasmon_eV": 15.48, "interband_onset_eV": null, "reflectance_percent": {"450 nm": 42, "550 nm": 39, "633 nm": 41, "650 nm": 42}, "permittivity_at_633_nm": {"ε1": 1.8, "ε2": 11}, "dip_in_reflectance": {"wavelength_nm": 520, "reflectance_percent": 38}, "interband_ε2": {"0.5 eV": 51, "0.75 eV": 38, "1 eV": 30, "1.25 eV": 20, "1.5 eV": 13, "2 eV": 11, "3 eV": 12, "5 eV": 9.8}, "colour_CIELAB": {"L*": 69, "a*": 3, "b*": -2, "C*": 4}, "sunlight_absorbed_by_an_opaque_piece_percent": 49, "daylight_through_a_10_nm_film_percent": 38, "width_of_hyperbolic_range_eV": 0.0, "absorption_of_a_small_sphere_in_water_um2_per_um3": {"400 to 700 nm": 17, "700 to 1350 nm": 8.6}, "mean_interband_ε2_from_800_to_2500_nm": 29}, "ground_state": {"method": "r²SCAN", "program": "dft", "energy_above_hull_meV_per_atom": 25, "magnetic_order": "none"}, "notes_on_the_results": {"notes": ["The free electrons' plasma energy is 3.77 eV (4.2 across c and 2.8 along c). The plasmon is given for light polarised across c, where the crystal conducts best. That polarisation's ε₁ first rises through zero at 1.77 eV, but with an ε₂ of 12 that is too damped to count as a plasmon. The lowest zero that is sharp, or has little loss, is the plasmon at 15.48 eV.", "Up to 8 eV, the mean ε₂ of the transitions between bands has a local peak of 9.9 at 5.3 eV. For light polarised across c, the ε₂ of the transitions between bands is already over 1 at 0.3 eV, the lowest energy that is looked at, so no onset is given. A clear window, in which it stays under 1 just above the plasmon, is looked for only where the plasmon lies under 5 eV.", "At 633 nm, depending on the polarisation, it reflects 43% across c and 38% along c, a contrast of 4 points by the unrounded values.", "The absorption of a small sphere of it in water has no strong, clear peak between 0.5 and 5 eV, but rises to 38 μm² per μm³ by 5 eV. The sphere's plasmon needs ε₁ near −3.5 and a small ε₂.", "From 0.45 eV to 0.82 eV, ε₁ is negative for one polarisation and positive for another, and that is the widest of several such stretches. But to count as hyperbolic it has to be larger in size than ε₂ in both, and no such range is 0.05 eV wide. Within that stretch it comes nearest at 0.62 eV, where ε is −31 + 51i across c and 4.1 + 40i along c.", "The remaining notes are on the crystal's structure and ground state.", "The crystal's relaxation began in space group C2/m with 4 atoms in the primitive cell, and ended within 0.03 Å of the higher symmetry of space group R-3m.", "Another structure of this formula, one built by analogy with a form of PrRhSi₂, in space group Cmcm, lies 20 meV per atom below the crystal."]}, "run_times": {"this_property": ["r²SCAN single point with independent-particle optics (4 atoms, 768 k-points, 384-point k-mesh for the optics, 60 bands, k·p interpolation between the k-points): 74 s on 4 vCPUs (Intel Xeon)."]}}